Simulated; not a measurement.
{"formula": "SrF4", "space_group": "C2/m", "property": "relaxed structure and formation energy", "method": {"name": "r²SCAN", "program": "dft", "known_error": "On oxides and halides in our tests, it missed measured formation enthalpies by 0.07 eV per atom and volumes by 1% on average. Its competing phases and elements may have used one too. Put on one zero, their energies agreed within 0.13 meV per atom in nine of ten, but about one magnetic run in fifty ended in another state."}, "notes": ["The hull is built from a list of measured and predicted phases of these elements, in the same method. Most of those were relaxed by a learned potential and then loosely by DFT, which in a few left the potential's cell as it was.", "A label such as F1 counts that element's sites, in the structure's order.", "The formation energy is relative to fcc Sr (ferromagnetic in r²SCAN, unlike the real metal; the moments lower that metal by about 8 meV per Sr atom) and F₂ molecules.", "The gap of a halide in r²SCAN is typically 25 to 35% too narrow, by our tests."], "values": {"formation_energy_eV_per_atom": -2.485, "energy_above_hull_meV_per_atom": 78, "cohesive_energy_eV_per_atom": 3.55, "band_gap_eV": 2.47, "gap_is_direct": false, "least_direct_gap_eV": 2.48, "density_g_per_cm3": 3.96, "volume_Å3_per_atom": 13.74, "magnetic_order": "none", "dimensions_of_bonding": 3, "is_polar": false, "nearest_neighbours_Å": {"F–F": 1.53, "Sr–F": 2.46}, "neighbours": {"Sr": "12 F (6 at 2.46 to 2.48 and 6 at 2.92 to 3.24 Å) [2 more F at 3.59 Å]", "F1": "1 F at 2.13 Å and 3 Sr (1 at 2.46 and 2 at 2.48 Å)", "F2": "1 F at 1.53 Å and 3 Sr (2 at 2.92 and 1 at 3.24 Å)"}, "lowest_mixture_of_other_formulas": [{"formula": "SrF2", "space_group": "Fm-3m", "share_of_atoms": 0.6, "formation_energy_eV_per_atom": -4.24, "structure_is_from": "the Materials Project"}, {"formula": "F2", "space_group": "C2/c", "share_of_atoms": 0.4, "formation_energy_eV_per_atom": -0.048, "structure_is_from": "the Materials Project"}], "energy_above_that_mixture_meV_per_atom": 78}, "structure": {"cell": {"a": 7.038, "b": 4.04, "c": 5.412, "beta": 116.79}, "sites": [["Sr", "2a", 0, 0, 0], ["F", "4i", 0.2731, 0, 0.8331], ["F", "4i", 0.4336, 0, 0.5798]], "relaxed_in": "r²SCAN", "before_relaxation": {"source": "a calculated one from the Open Quantum Materials Database", "space_group": "P-1", "cell": {"a": 4.058, "b": 5.24, "c": 6.321, "alpha": 111.09, "beta": 92.36, "gamma": 92.81}, "sites": [["Sr", "2i", 0.2396, 0.2856, 0.2316], ["F", "2i", 0.0881, 0.2372, 0.8016], ["F", "2i", 0.2491, 0.7096, 0.5537], ["F", "2i", 0.2775, 0.7986, 0.9996], ["F", "2i", 0.3853, 0.2491, 0.6444]]}}, "notes_on_the_results": {"notes": ["DFT reaches this structure both by itself and after a learned potential has taken the relaxation's first steps. No distortion of lower symmetry was looked for, except any that an order of spins or orbitals brings, so the crystal may be unstable against one.", "The crystal's relaxation began in space group P-1 with 10 atoms in the primitive cell, and ended within 0.03 Å of the higher symmetry of space group C2/m.", "Through its 12 F, Sr shares faces with 2 Sr, and edges with 8 Sr.", "Another structure of this formula, one from OQMD in space group P-1, is level with the crystal, and has nearly the same volume.", "No moments survive from a start with parallel spins.", "The band gap is indirect, from the zone-boundary point k = (0, 0, 0.5) to a point near k = (0.4, 0, −0.25). The least direct gap lies at the zone-boundary point k = (0, 0, 0.5). Here k is in the reciprocal axes of the conventional cell."]}, "run_times": {"relaxation_and_ground_state": ["The learned potential PET-MAD, first guess at the structure, which DFT may not use (10 atoms): 19 s on 4 vCPUs (Intel Xeon).", "r²SCAN single point, 4 runs: from 8 s (5 atoms, 144 k-points, spin-polarised) to 15 s (5 atoms, 567 k-points) on 4 vCPUs (AMD EPYC), summing to 44 s.", "r²SCAN relaxation, 3 runs (10 atoms): from 7 s (72 k-points, 2 steps) to 13 s (72 k-points, 10 steps) on 16 vCPUs (AMD EPYC), summing to 27 s.", "r²SCAN relaxation, 3 runs: from 7 s (10 atoms, 48 k-points, 2 steps) to 25 s (10 atoms, 54 k-points, 8 steps) on 4 vCPUs (AMD EPYC), summing to 42 s.", "r²SCAN single point with band energies, 2 runs (5 atoms, 144 k-points): 11 s (bands at 54 k-points) and 15 s (bands at 229 k-points) on 4 vCPUs (AMD EPYC).", "Together these used 16 vCPU-minutes."]}}